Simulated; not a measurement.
{"material": "amorphous SiO₂/largely crystalline HfO₂ with an oxide layer of 75% Li and 25% Eu", "family": "dipole layers between amorphous silica and largely crystalline hafnia", "design": {"dopant": "Li", "codopant": "Eu", "share": 25}, "added_cations_1e14_per_cm2": {"Eu": 1.81, "Li": 5.44}, "method": "Learned potentials made this structure. NEP89 quenched the two films, and PET-MAD relaxed them, and then, with every mass set to 25 u, melted the middle of the stack at 5000 K, held it at 3200 K for 4.5 ps, cooled it to 1400 K in 9 ps and then to 100 K, and relaxed it. r²SCAN in VASP at 420 eV (PAW, Γ point, dipole correction) then relaxed it for up to 12 steps, towards 0.12 eV/Å. Atoms tagged 0 stayed where the potentials put them, and those tagged 2 moved as one body. A threshold shift is the vacuum step of a blank, which is the same stack with a layer of HfO₂, less this stack's. The learned potential is poor for open 4f shells, so it melted Y in place of Eu, and only the DFT relaxation tells the two apart. There Eu is trivalent, with its 4f electrons held in the core, so their levels are left out of the gap. Our DFT code has no PAW file of Eu, Gd or Yb with 4f in the core, so VASP calculated these cells. The undoped ones are our DFT code's.", "check_against_measurements": "This method missed its check: for six elements, differences between mean shifts were 0.32 V off, where 0.25 was allowed and predicting no change gives 0.44. That supports a large change's direction, and not its size. The other quantities are unchecked. No measured shift was compared for Eu. No measured shift was compared for Li.", "limits": "There is no silicon channel, gate metal or fixed charge, and the layer was put at the interface by hand. The potentials have no explicit long-range electrostatics. PET-MAD's energies favour large dipoles more than r²SCAN's do, so it probably exaggerates differences between layers. The slab's free faces can set its gap. The melt's height is fixed by an assumed volume for each oxide, which the added thickness mostly repeats.", "note": "This is one small glass. Its step scatters from glass to glass by 0.6 to 1.2 V, depending on the layer, so only the mean of many is a prediction. A state's shares are of its weight inside VASP's PAW spheres, and another division would give other shares.", "zero_of_the_shifts": "The blank only adds HfO₂ to HfO₂, which should shift nothing, yet its vacuum step lies 0.26 ± 0.05 V from that of the stack with no layer, for an unknown cause. So the zero of these shifts is unsure by about that much, and those from the blank were mostly more negative than the measured ones.", "threshold_shift_of_all_cells_V": {"mean": -0.708, "standard_error": 0.075, "cells": 128, "mean_from_the_stack_with_no_layer": -0.443}, "r2SCAN": {"vacuum_step_hafnia_less_silica_eV": -0.37, "slab_gap_eV": 4.134, "highest_filled_state_shares": {"Si": 0.0, "O": 0.91, "Hf": 0.09, "Li": 0.0, "Eu": 0.0}, "lowest_empty_state_shares": {"Si": 0.04, "O": 0.21, "Hf": 0.45, "Li": 0.01, "Eu": 0.29}, "threshold_shift_V": -1.026, "largest_force_left_eV_per_angstrom": 0.305, "dopants": {"Eu": {"effective_coordination_number": 5.15, "oxygen_bond_angstrom": 2.292, "share_of_its_oxygens_on_Si": 0.45, "share_of_its_oxygens_on_Hf": 0.64}, "Li": {"effective_coordination_number": 3.08, "oxygen_bond_angstrom": 1.969, "share_of_its_oxygens_on_Si": 0.65, "share_of_its_oxygens_on_Hf": 0.65}}, "Si_O_Si_bridges": 41, "oxygens_on_one_Si": 14, "O_O_bonds": 0}, "structure_from_the_learned_potentials": {"cell_angstrom": [10.5, 10.5, 28.0], "elements": "Si O O Si O O O O O O O O O O Si O O O O Si O Si O Si O O O Si O O Si O Si Si O O O O O Si O O Si Si Si Si Si O O O O O O Si Si O O O Si Si Si Si O O O O O O Si Si O O O O Hf O O Hf Hf O O Hf O O O O O Hf Hf O O Hf Hf O O Hf O O O O O Hf O O O Hf Hf Hf O O Hf O O O Hf O O O O O O O O Hf O Hf Hf Hf Hf O O O O O O O O Hf Hf Hf Hf O O O Li Li Li O O O O Eu Li Li Li Eu O O", "tags": "10011111001101001000000010101101100110010001010000011001001111001111100122122122222111111222112121112121222112121222112211221121211122121222111111111111111111", "positions_angstrom": [[5.88, 5.11, 9.904], [6.033, 1.217, 6.373], [3.886, 8.082, 8.689], [4.73, 5.692, 12.749], [0.856, 1.744, 11.78], [1.009, 6.827, 11.891], [10.089, 0.459, 9.922], [6.38, 3.576, 9.822], [4.447, 2.524, 8.1], [1.002, 2.716, 5.336], [4.78, 5.169, 11.139], [7.262, 1.357, 10.6], [8.086, 0.843, 8.059], [1.472, 7.95, 9.782], [3.244, 1.565, 8.63], [6.092, 9.52, 7.905], [1.575, 4.185, 11.197], [9.304, 9.105, 8.108], [6.905, 5.936, 6.102], [1.547, 9.244, 5.94], [5.449, 5.414, 8.352], [9.769, 4.477, 8.569], [0.288, 3.91, 7.469], [2.596, 6.413, 6.063], [6.611, 9.928, 12.449], [10.462, 9.365, 5.661], [7.939, 9.49, 10.144], [6.982, 0.121, 7.076], [3.347, 5.76, 13.508], [7.135, 6.057, 10.332], [2.14, 1.703, 5.951], [8.093, 3.543, 11.877], [7.38, 1.584, 15.484], [4.805, 9.402, 8.876], [7.857, 9.764, 6.007], [8.946, 3.275, 9.333], [3.261, 8.293, 11.862], [8.753, 5.523, 7.879], [1.642, 5.239, 5.465], [2.153, 2.68, 11.432], [5.622, 3.816, 6.201], [9.032, 7.354, 6.044], [8.516, 5.862, 6.315], [6.774, 10.356, 10.918], [4.952, 2.414, 6.549], [0.088, 0.368, 11.486], [9.152, 8.893, 6.473], [4.192, 6.049, 6.044], [2.104, 0.169, 5.399], [2.278, 7.878, 5.358], [9.487, 4.816, 5.454], [2.819, 2.045, 10.095], [0.884, 9.492, 11.739], [5.515, 5.344, 6.716], [2.284, 7.912, 8.44], [5.359, 9.742, 10.355], [2.138, 6.531, 7.618], [2.01, 1.713, 7.587], [8.879, 10.325, 9.09], [1.798, 8.205, 11.351], [0.465, 5.339, 11.339], [7.727, 2.947, 10.451], [3.814, 0.082, 8.467], [1.738, 9.137, 7.544], [10.329, 5.44, 9.817], [9.384, 0.331, 12.56], [8.776, 2.424, 15.324], [3.1, 2.653, 12.702], [5.535, 3.778, 15.05], [0.465, 4.179, 5.879], [3.65, 2.209, 5.602], [3.956, 3.471, 15.358], [7.33, 10.049, 22.597], [2.082, 3.038, 22.614], [5.076, 8.262, 18.22], [2.083, 10.042, 22.602], [4.526, 6.535, 22.664], [10.203, 6.115, 17.232], [5.955, 3.038, 21.123], [9.77, 3.042, 22.66], [7.33, 3.045, 22.591], [0.71, 10.043, 21.131], [9.772, 6.545, 22.654], [6.012, 6.49, 18.928], [1.505, 7.957, 14.418], [2.634, 0.305, 14.455], [0.962, 3.086, 18.997], [8.289, 9.516, 13.464], [7.14, 4.92, 18.205], [2.082, 6.545, 22.613], [4.526, 3.033, 22.658], [0.712, 3.044, 21.14], [2.082, 1.544, 18.563], [6.259, 2.374, 14.613], [10.095, 4.793, 20.845], [1.866, 8.176, 18.572], [2.119, 8.29, 20.651], [1.262, 10.123, 18.988], [0.797, 3.113, 14.699], [1.441, 1.479, 16.657], [7.367, 8.292, 20.646], [8.09, 8.639, 16.7], [10.093, 8.294, 20.839], [0.843, 6.342, 19.028], [2.122, 4.795, 20.658], [8.625, 8.293, 22.228], [3.374, 1.285, 22.236], [2.473, 4.798, 18.588], [8.705, 7.651, 12.749], [7.368, 4.8, 20.642], [10.292, 2.96, 16.608], [4.525, 10.035, 22.661], [5.789, 9.949, 19.018], [9.772, 10.043, 22.654], [8.622, 1.293, 22.225], [7.365, 1.294, 20.639], [1.326, 4.715, 16.937], [3.361, 6.658, 18.434], [10.094, 1.296, 20.841], [4.839, 1.286, 20.839], [3.253, 9.06, 17.387], [9.994, 5.813, 15.27], [4.844, 4.789, 20.848], [3.374, 8.285, 22.236], [6.5, 3.142, 18.972], [10.371, 7.057, 13.856], [8.622, 4.793, 22.228], [7.708, 1.084, 18.576], [5.956, 10.039, 21.128], [9.371, 1.768, 17.894], [3.484, 3.018, 18.366], [5.756, 4.669, 13.674], [2.118, 1.298, 20.651], [4.842, 8.287, 20.846], [6.67, 1.49, 16.939], [7.332, 6.544, 22.607], [9.35, 8.606, 15.016], [0.713, 6.544, 21.136], [5.961, 6.539, 21.133], [3.377, 4.786, 22.241], [2.538, 2.215, 14.567], [6.151, 8.349, 16.622], [5.734, 6.962, 12.751], [9.94, 5.199, 12.594], [8.392, 7.062, 9.416], [2.463, 5.031, 15.019], [5.062, 8.566, 12.045], [0.493, 8.05, 17.127], [8.335, 6.833, 17.508], [9.087, 4.41, 17.62], [7.629, 0.008, 15.101], [1.589, 9.612, 15.792], [3.103, 7.589, 13.6], [9.675, 3.2, 13.485], [5.232, 2.691, 17.651], [7.624, 5.674, 12.44], [8.444, 9.81, 18.138], [6.174, 4.418, 16.436]]}, "structure_after_r2SCAN": {"cell_angstrom": [10.5, 10.5, 28.0], "elements": "Si O O Si O O O O O O O O O O Si O O O O Si O Si O Si O O O Si O O Si O Si Si O O O O O Si O O Si Si Si Si Si O O O O O O Si Si O O O Si Si Si Si O O O O O O Si Si O O O O Hf O O Hf Hf O O Hf O O O O O Hf Hf O O Hf Hf O O Hf O O O O O Hf O O O Hf Hf Hf O O Hf O O O Hf O O O O O O O O Hf O Hf Hf Hf Hf O O O O O O O O Hf Hf Hf Hf O O O Li Li Li O O O O Eu Li Li Li Eu O O", "tags": "10011111001101001000000010101101100110010001010000011001001111001111100122122122222111111222112121112121222112121222112211221121211122121222111111111111111111", "positions_angstrom": [[5.924, 5.092, 9.894], [6.033, 1.217, 6.373], [3.886, 8.082, 8.689], [4.819, 5.524, 12.854], [0.881, 1.722, 11.824], [1.09, 6.752, 11.856], [10.123, 0.432, 9.93], [6.451, 3.57, 9.717], [4.447, 2.524, 8.1], [1.002, 2.716, 5.336], [4.928, 5.035, 11.226], [7.266, 1.326, 10.594], [8.086, 0.843, 8.059], [1.47, 7.921, 9.778], [3.244, 1.565, 8.63], [6.092, 9.52, 7.905], [1.737, 4.126, 11.242], [9.304, 9.105, 8.108], [6.905, 5.936, 6.102], [1.547, 9.244, 5.94], [5.449, 5.414, 8.352], [9.769, 4.477, 8.569], [0.288, 3.91, 7.469], [2.596, 6.413, 6.063], [6.703, 9.792, 12.437], [10.462, 9.365, 5.661], [7.948, 9.482, 10.118], [6.982, 0.121, 7.076], [3.401, 5.515, 13.566], [7.13, 6.104, 10.316], [2.14, 1.703, 5.951], [8.142, 3.512, 11.785], [7.783, 1.376, 15.456], [4.805, 9.402, 8.876], [7.857, 9.764, 6.007], [8.969, 3.216, 9.263], [3.364, 8.122, 11.789], [8.753, 5.523, 7.879], [1.642, 5.239, 5.465], [2.228, 2.596, 11.476], [5.622, 3.816, 6.201], [9.032, 7.354, 6.044], [8.516, 5.862, 6.315], [6.781, 10.334, 10.933], [4.952, 2.414, 6.549], [0.162, 0.321, 11.484], [9.152, 8.893, 6.473], [4.192, 6.049, 6.044], [2.104, 0.169, 5.399], [2.278, 7.878, 5.358], [9.487, 4.816, 5.454], [2.82, 1.971, 10.104], [1.097, 9.531, 11.681], [5.515, 5.344, 6.716], [2.284, 7.912, 8.44], [5.372, 9.722, 10.362], [2.138, 6.531, 7.618], [2.01, 1.713, 7.587], [8.906, 10.342, 9.079], [1.876, 8.147, 11.336], [0.574, 5.234, 11.343], [7.763, 2.905, 10.379], [3.814, 0.082, 8.467], [1.738, 9.137, 7.544], [10.41, 5.312, 9.849], [9.455, 0.141, 12.531], [9.23, 2.135, 15.399], [3.258, 2.448, 12.68], [5.936, 3.563, 15.076], [0.465, 4.179, 5.879], [3.65, 2.209, 5.602], [4.421, 3.087, 15.439], [7.791, 9.628, 22.555], [2.543, 2.617, 22.572], [5.473, 7.832, 18.273], [2.543, 9.622, 22.56], [4.986, 6.114, 22.621], [10.67, 5.765, 17.199], [6.416, 2.617, 21.081], [10.23, 2.621, 22.618], [7.79, 2.624, 22.548], [1.17, 9.622, 21.088], [10.232, 6.124, 22.612], [6.469, 6.084, 18.925], [1.586, 8.029, 14.184], [3.318, 0.088, 14.534], [1.397, 2.641, 18.957], [8.382, 9.296, 13.401], [7.61, 4.526, 18.238], [2.543, 6.124, 22.571], [4.987, 2.612, 22.616], [1.172, 2.624, 21.097], [2.581, 1.146, 18.568], [6.787, 2.272, 14.524], [10.556, 4.372, 20.803], [2.292, 7.784, 18.542], [2.579, 7.87, 20.609], [1.718, 9.717, 18.945], [1.229, 2.832, 14.802], [1.86, 1.105, 16.691], [7.827, 7.872, 20.604], [8.38, 8.193, 16.702], [10.554, 7.873, 20.797], [1.278, 5.962, 18.994], [2.582, 4.374, 20.616], [9.085, 7.872, 22.186], [3.835, 0.865, 22.194], [2.907, 4.414, 18.567], [8.924, 7.529, 12.556], [7.829, 4.38, 20.6], [10.716, 2.564, 16.765], [4.986, 9.614, 22.619], [6.253, 9.553, 18.991], [10.232, 9.622, 22.612], [9.082, 0.872, 22.183], [7.826, 0.873, 20.597], [1.692, 4.306, 16.987], [3.796, 6.258, 18.422], [10.555, 0.875, 20.799], [5.299, 0.865, 20.797], [3.724, 8.681, 17.442], [10.697, 5.579, 15.22], [5.304, 4.368, 20.806], [3.835, 7.864, 22.194], [6.911, 2.752, 18.95], [10.561, 6.912, 13.811], [9.082, 4.372, 22.186], [7.986, 0.688, 18.521], [6.417, 9.618, 21.086], [9.667, 1.429, 17.964], [3.921, 2.656, 18.385], [5.931, 4.562, 13.759], [2.579, 0.877, 20.609], [5.303, 7.866, 20.803], [7.007, 1.238, 16.874], [7.792, 6.123, 22.565], [9.335, 8.144, 14.912], [1.173, 6.123, 21.094], [6.422, 6.118, 21.091], [3.838, 4.365, 22.199], [2.994, 1.98, 14.584], [6.465, 7.904, 16.634], [5.741, 6.868, 12.871], [10.1, 5.049, 12.633], [8.205, 7.503, 9.732], [2.032, 4.716, 14.914], [5.12, 8.493, 12.116], [0.995, 7.657, 17.043], [8.784, 6.44, 17.493], [9.537, 4.069, 17.61], [7.948, -0.188, 15.029], [2.141, 9.401, 15.841], [3.197, 7.379, 13.51], [10.106, 3.058, 13.749], [5.632, 2.447, 17.561], [7.706, 5.589, 12.422], [8.804, 9.476, 18.0], [6.616, 4.152, 16.463]]}, "run_times": ["melt and quench of 2 cells with the learned potential PET-MAD, 64 runs (158 atoms): 2,385 to 8,023 s each on 4 vCPUs (AMD EPYC, Intel Xeon).", "r²SCAN relaxation in VASP, 128 runs (158 atoms): 841 to 3,343 s each on 16 vCPUs (AMD EPYC, Intel Xeon).", "HSE06 single point in VASP, 4 runs (158 atoms): 1,158 to 1,667 s each on 16 vCPUs (AMD EPYC, Intel Xeon)."]}